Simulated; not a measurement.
{"material": "amorphous SiO₂/largely crystalline HfO₂ with an oxide layer of 75% Po and 25% In", "family": "dipole layers between amorphous silica and largely crystalline hafnia", "design": {"dopant": "Po", "codopant": "In", "share": 25}, "added_cations_1e14_per_cm2": {"In": 1.81, "Po": 5.44}, "method": "Learned potentials made this structure. NEP89 quenched the two films, and PET-MAD relaxed them, and then, with every mass set to 25 u, melted the middle of the stack at 5000 K, held it at 3200 K for 4.5 ps, cooled it to 1400 K in 9 ps and then to 100 K, and relaxed it. r²SCAN at 500 eV (PAW, Γ point, dipole correction) then relaxed it for up to 12 steps, towards 0.12 eV/Å. Atoms tagged 0 stayed where the potentials put them, and those tagged 2 moved as one body. The undoped stacks' and crystalline oxides' values were calculated beforehand in the DFT code, with the same PAW files. A threshold shift is the vacuum step of a blank, which is the same stack with a layer of HfO₂, less this stack's.", "check_against_measurements": "This method missed its check: for six elements, differences between mean shifts were 0.32 V off, where 0.25 was allowed and predicting no change gives 0.44. That supports a large change's direction, and not its size. The other quantities are unchecked. No measured shift was compared for In. No measured shift was compared for Po.", "limits": "There is no silicon channel, gate metal or fixed charge, and the layer was put at the interface by hand. The potentials have no explicit long-range electrostatics. PET-MAD's energies favour large dipoles more than r²SCAN's do, so it probably exaggerates differences between layers. The slab's free faces can set its gap. The melt's height is fixed by an assumed volume for each oxide, which the added thickness mostly repeats.", "note": "This is one small glass. Its step scatters from glass to glass by 0.6 to 1.2 V, depending on the layer, so only the mean of many is a prediction. A state's shares are as the DFT code divides it among the atoms, and another division would give other shares.", "zero_of_the_shifts": "The blank only adds HfO₂ to HfO₂, which should shift nothing, yet its vacuum step lies 0.26 ± 0.05 V from that of the stack with no layer, for an unknown cause. So the zero of these shifts is unsure by about that much, and those from the blank were mostly more negative than the measured ones.", "threshold_shift_of_all_cells_V": {"mean": -0.716, "standard_error": 0.068, "cells": 125, "mean_from_the_stack_with_no_layer": -0.455}, "r2SCAN": {"vacuum_step_hafnia_less_silica_eV": -2.636, "slab_gap_eV": 2.993, "highest_filled_state_shares": {"O": 0.95, "Si": 0.03, "Hf": 0.0, "Po": 0.0, "In": 0.01}, "lowest_empty_state_shares": {"O": 0.5, "Si": 0.01, "Hf": 0.09, "Po": 0.39, "In": 0.0}, "threshold_shift_V": 0.633, "largest_force_left_eV_per_angstrom": 0.325, "dopants": {"In": {"effective_coordination_number": 4.45, "oxygen_bond_angstrom": 2.07, "share_of_its_oxygens_on_Si": 0.9, "share_of_its_oxygens_on_Hf": 0.3}, "Po": {"effective_coordination_number": 4.98, "oxygen_bond_angstrom": 2.184, "share_of_its_oxygens_on_Si": 0.42, "share_of_its_oxygens_on_Hf": 0.58}}, "Si_O_Si_bridges": 38, "oxygens_on_one_Si": 21, "O_O_bonds": 0}, "structure_from_the_learned_potentials": {"cell_angstrom": [10.5, 10.5, 30.0], "elements": "O O Si O Si Si Si O O O O Si O O O O O O O Si O Si O Si O Si Si O O Si O Si O O O O O Si O O Si O Si Si O O Si O O O O Si Si O O O Si O Si O O O O O O O O Si O Si Si O Hf O O Hf O Hf O O Hf O Hf O O O O O Hf Hf O O Hf O O O O Hf O O Hf O O O O O O O Hf Hf O O O O Hf O Hf O Hf Hf O O Hf Hf Hf O O Hf O O Hf O Hf O O O O Hf O Hf O O O O O O Po Po In O O Po O O O Po O In O O Po Po O O O O O", "tags": "01110001101101101001010101101101101111000100010111111011000110001001110122111111122221211221121121211211112212212122222112221121222221112211212111111111111111111111111", "positions_angstrom": [[1.367, 3.552, 9.163], [0.18, 5.133, 10.993], [6.748, 5.04, 9.745], [3.894, 3.724, 13.789], [2.68, 0.043, 7.368], [1.785, 3.06, 7.666], [7.221, 2.867, 6.051], [4.335, 10.112, 12.392], [6.89, 8.771, 11.559], [1.906, 1.447, 7.6], [6.503, 0.716, 11.293], [3.952, 8.57, 12.373], [5.672, 4.278, 8.755], [0.134, 6.63, 16.083], [6.773, 4.879, 13.566], [3.459, 10.0, 8.714], [2.135, 1.932, 13.105], [0.466, 3.497, 6.741], [2.461, 7.602, 8.693], [0.753, 1.435, 12.391], [6.526, 1.433, 5.65], [0.892, 5.233, 16.028], [8.234, 2.994, 7.404], [7.446, 9.989, 10.737], [9.153, 5.465, 6.674], [3.347, 3.988, 15.285], [6.062, 1.302, 15.456], [6.089, 9.77, 6.884], [9.034, 10.298, 10.952], [5.32, 0.913, 12.376], [8.081, 5.749, 8.992], [10.484, 9.557, 10.943], [0.318, 2.547, 11.316], [5.876, 3.805, 6.264], [6.246, 6.852, 16.049], [8.684, 6.522, 12.261], [5.876, 6.092, 10.55], [1.092, 3.838, 10.711], [10.291, 7.312, 7.987], [7.688, 7.738, 7.462], [4.943, 3.433, 7.575], [6.781, 9.338, 19.229], [8.811, 6.591, 7.794], [9.366, 3.856, 6.521], [3.839, 0.305, 6.22], [3.666, 8.205, 10.845], [5.399, 0.698, 6.616], [2.536, 3.958, 11.471], [9.187, 4.097, 12.91], [2.678, 2.641, 15.918], [4.954, 7.52, 13.175], [9.897, 5.512, 12.397], [7.614, 3.817, 12.514], [5.242, 8.067, 8.674], [7.332, 4.026, 10.936], [10.151, 1.069, 13.521], [3.756, 8.474, 9.245], [8.5, 3.417, 5.132], [6.584, 8.789, 8.052], [4.462, 2.168, 11.799], [0.441, 5.972, 13.527], [1.533, 9.385, 7.071], [3.312, 3.668, 7.365], [7.314, 9.8, 9.1], [5.315, 1.126, 14.027], [0.505, 9.265, 9.464], [5.182, 1.82, 7.807], [7.304, 6.961, 17.283], [7.408, 2.334, 13.087], [3.26, 2.964, 12.507], [1.046, 8.33, 8.25], [2.711, 8.315, 13.507], [8.517, 9.63, 23.334], [5.019, 0.565, 24.861], [6.557, 2.841, 15.805], [3.235, 2.728, 20.78], [1.475, 9.324, 21.198], [4.958, 5.352, 19.58], [8.62, 9.324, 21.056], [5.008, 9.362, 21.128], [10.301, 7.912, 20.624], [10.264, 5.498, 23.052], [1.512, 4.378, 23.338], [3.267, 0.242, 23.049], [3.265, 5.489, 23.043], [1.537, 1.545, 21.102], [10.267, 0.247, 23.041], [2.288, 8.512, 16.203], [1.595, 0.078, 19.566], [6.767, 6.965, 24.434], [1.515, 0.564, 24.862], [5.03, 4.107, 21.232], [6.522, 4.794, 15.574], [1.512, 3.006, 24.812], [0.163, 9.099, 18.933], [10.301, 6.487, 19.096], [5.012, 3.007, 24.816], [8.618, 5.234, 19.36], [3.264, 2.963, 22.856], [6.557, 6.8, 18.782], [6.793, 2.801, 20.716], [8.514, 5.817, 24.868], [1.559, 4.988, 17.494], [1.493, 4.096, 21.148], [1.51, 6.826, 20.959], [0.03, 3.864, 15.811], [10.265, 8.22, 22.855], [6.766, 8.219, 22.851], [6.777, 7.977, 20.699], [10.266, 6.968, 24.44], [5.016, 5.816, 24.857], [5.098, 6.805, 20.973], [10.267, 2.971, 22.854], [7.522, 0.563, 15.382], [3.267, 6.962, 24.431], [3.266, 8.215, 22.847], [10.267, 1.714, 24.436], [6.768, 0.246, 23.044], [6.767, 1.712, 24.439], [10.326, 2.673, 20.78], [8.523, 1.547, 20.88], [8.517, 0.564, 24.862], [1.516, 9.629, 23.333], [3.266, 1.712, 24.44], [3.264, 7.937, 20.725], [5.067, 1.605, 20.886], [8.515, 8.259, 24.807], [1.584, 5.368, 19.448], [5.015, 8.257, 24.805], [8.518, 3.006, 24.809], [5.015, 4.374, 23.337], [6.767, 5.494, 23.046], [8.516, 4.381, 23.339], [1.798, 0.351, 17.314], [1.077, 0.077, 11.612], [8.532, 4.084, 21.16], [1.518, 8.258, 24.806], [5.017, 9.628, 23.333], [3.355, 4.085, 19.31], [10.454, 8.398, 16.87], [1.518, 5.816, 24.863], [8.47, 8.065, 17.278], [6.761, 2.967, 22.858], [2.262, 5.204, 15.122], [10.476, 1.324, 19.188], [3.153, 1.407, 19.231], [3.099, 0.051, 15.69], [8.877, 2.063, 14.746], [6.727, 6.888, 12.182], [9.933, 1.287, 16.476], [6.853, 1.534, 19.009], [3.842, 7.408, 15.183], [6.723, 4.244, 19.3], [10.329, 9.205, 15.16], [10.199, 3.956, 19.202], [0.9, 2.445, 17.228], [7.932, 5.404, 17.16], [0.482, 8.001, 13.689], [8.44, 6.774, 20.735], [4.891, 0.925, 16.575], [4.951, 0.196, 19.302], [8.449, 0.19, 19.259], [3.304, 6.56, 19.188], [3.204, 9.283, 19.241], [4.605, 4.672, 16.072], [4.711, 9.169, 15.541], [0.085, 8.215, 11.766]]}, "structure_after_r2SCAN": {"cell_angstrom": [10.5, 10.5, 30.0], "elements": "O O Si O Si Si Si O O O O Si O O O O O O O Si O Si O Si O Si Si O O Si O Si O O O O O Si O O Si O Si Si O O Si O O O O Si Si O O O Si O Si O O O O O O O O Si O Si Si O Hf O O Hf O Hf O O Hf O Hf O O O O O Hf Hf O O Hf O O O O Hf O O Hf O O O O O O O Hf Hf O O O O Hf O Hf O Hf Hf O O Hf Hf Hf O O Hf O O Hf O Hf O O O O Hf O Hf O O O O O O Po Po In O O Po O O O Po O In O O Po Po O O O O O", "tags": "01110001101101101001010101101101101111000100010111111011000110001001110122111111122221211221121121211211112212212122222112221121222221112211212111111111111111111111111", "positions_angstrom": [[1.367, 3.552, 9.163], [0.449, 5.344, 11.015], [6.759, 5.04, 9.712], [4.284, 3.887, 13.502], [2.68, 0.043, 7.368], [1.785, 3.06, 7.666], [7.221, 2.867, 6.051], [4.522, 10.211, 12.373], [6.874, 8.834, 11.55], [1.906, 1.447, 7.6], [6.735, 0.8, 11.275], [4.115, 8.666, 12.365], [5.672, 4.278, 8.755], [0.675, 7.135, 15.727], [6.997, 5.044, 13.419], [3.459, 10.0, 8.714], [2.435, 2.049, 12.972], [0.466, 3.497, 6.741], [2.461, 7.602, 8.693], [0.993, 1.586, 12.345], [6.526, 1.433, 5.65], [1.198, 5.652, 15.332], [8.234, 2.994, 7.404], [7.54, 9.993, 10.712], [9.153, 5.465, 6.674], [3.722, 4.343, 14.939], [6.351, 1.613, 15.297], [6.089, 9.77, 6.884], [9.123, 10.213, 11.014], [5.502, 1.005, 12.274], [8.081, 5.749, 8.992], [10.624, 9.612, 10.959], [0.477, 2.764, 11.4], [5.876, 3.805, 6.264], [6.632, 7.212, 15.757], [8.885, 6.741, 12.18], [5.909, 6.08, 10.563], [1.261, 3.988, 10.686], [10.291, 7.312, 7.987], [7.688, 7.738, 7.462], [4.943, 3.433, 7.575], [7.327, 9.918, 18.831], [8.811, 6.591, 7.794], [9.366, 3.856, 6.521], [3.839, 0.305, 6.22], [3.714, 8.284, 10.866], [5.399, 0.698, 6.616], [2.76, 4.076, 11.32], [9.357, 4.285, 12.802], [3.036, 3.058, 15.644], [5.098, 7.594, 13.174], [10.066, 5.704, 12.35], [7.81, 3.912, 12.408], [5.242, 8.067, 8.674], [7.44, 4.039, 10.858], [10.472, 1.271, 13.556], [3.756, 8.474, 9.245], [8.5, 3.417, 5.132], [6.584, 8.789, 8.052], [4.678, 2.224, 11.589], [0.523, 6.091, 13.621], [1.533, 9.385, 7.071], [3.312, 3.668, 7.365], [7.314, 9.8, 9.1], [5.542, 1.336, 13.911], [0.505, 9.265, 9.464], [5.182, 1.82, 7.807], [7.763, 7.408, 16.915], [7.675, 2.466, 13.053], [3.537, 3.083, 12.313], [1.046, 8.33, 8.25], [2.928, 8.537, 13.574], [9.085, 10.197, 22.951], [5.587, 1.133, 24.478], [6.834, 3.164, 15.627], [3.796, 3.311, 20.39], [2.048, 9.872, 20.839], [5.508, 5.932, 19.216], [9.151, 9.896, 20.702], [5.582, 9.925, 20.77], [10.839, 8.46, 20.29], [10.832, 6.065, 22.67], [2.08, 4.946, 22.955], [3.835, 0.809, 22.667], [3.833, 6.057, 22.66], [2.115, 2.132, 20.782], [10.835, 0.814, 22.659], [2.681, 8.934, 16.285], [2.158, 0.672, 19.243], [7.334, 7.533, 24.052], [2.082, 1.131, 24.48], [5.561, 4.688, 20.848], [6.878, 5.11, 15.396], [2.08, 3.574, 24.43], [0.615, 9.707, 18.681], [10.858, 7.097, 18.615], [5.579, 3.575, 24.433], [9.158, 5.8, 18.974], [3.832, 3.531, 22.473], [7.046, 7.336, 18.42], [7.332, 3.353, 20.343], [9.082, 6.385, 24.486], [1.939, 5.428, 16.946], [2.038, 4.687, 20.698], [2.069, 7.376, 20.474], [0.397, 4.204, 15.415], [10.833, 8.788, 22.473], [7.333, 8.786, 22.469], [7.32, 8.588, 20.312], [10.834, 7.535, 24.058], [5.584, 6.384, 24.475], [5.626, 7.384, 20.593], [10.835, 3.538, 22.472], [7.795, 0.854, 15.333], [3.835, 7.53, 24.048], [3.834, 8.783, 22.464], [10.835, 2.282, 24.053], [7.335, 0.814, 22.662], [7.335, 2.28, 24.057], [10.877, 3.266, 20.433], [9.055, 2.129, 20.522], [9.085, 1.132, 24.479], [2.084, 10.197, 22.951], [3.834, 2.28, 24.058], [3.815, 8.5, 20.329], [5.615, 2.188, 20.528], [9.083, 8.827, 24.425], [2.164, 5.927, 18.911], [5.583, 8.825, 24.422], [9.086, 3.573, 24.427], [5.583, 4.942, 22.954], [7.335, 6.061, 22.663], [9.084, 4.949, 22.957], [2.154, 0.9, 17.066], [1.18, 0.24, 11.508], [9.107, 4.672, 20.774], [2.086, 8.825, 24.424], [5.585, 10.196, 22.951], [3.909, 4.66, 18.881], [10.974, 8.8, 16.777], [2.086, 6.384, 24.481], [8.934, 8.487, 16.929], [7.329, 3.535, 22.476], [2.688, 5.562, 14.602], [11.007, 1.87, 18.949], [3.699, 1.989, 18.857], [3.416, 0.36, 15.522], [9.165, 2.31, 14.666], [6.869, 6.93, 12.096], [10.098, 1.887, 16.559], [7.391, 2.114, 18.634], [4.187, 7.722, 15.226], [7.266, 4.814, 18.942], [10.835, 9.729, 15.124], [10.711, 4.497, 18.781], [1.297, 3.048, 16.961], [8.416, 5.854, 16.817], [0.759, 8.278, 13.757], [8.995, 7.352, 20.312], [5.192, 1.273, 16.438], [5.519, 0.77, 18.922], [9.02, 0.8, 18.869], [3.87, 7.14, 18.713], [3.766, 9.868, 18.878], [4.938, 5.089, 15.749], [5.038, 9.5, 15.403], [0.421, 8.314, 11.834]]}, "run_times": ["melt and quench of 2 cells with the learned potential PET-MAD, 64 runs (167 atoms): 2,156 to 4,934 s each on 4 vCPUs (AMD EPYC, Intel Xeon).", "r²SCAN relaxation, 125 runs (167 atoms): 555 to 2,486 s each on 16 vCPUs (AMD EPYC, Intel Xeon).", "HSE06 single point, 4 runs (167 atoms): 668 to 1,699 s each on 16 vCPUs (AMD EPYC, Intel Xeon)."]}